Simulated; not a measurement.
{"formula": "RbPtNp2S4", "space_group": "Cmcm", "property": "Bader charges", "method": {"name": "r²SCAN, with Bader's analysis of the density", "program": "our DFT code", "known_error": "In our tests on over 100 crystals, our DFT code's and VASP's mean charges of an element differed by 0.01 e in the median, and by about 0.3 e at most, in perchlorates, where our DFT code's match a calculation with all the electrons."}, "notes": ["Sites are numbered by element in the order of the structure's list, and are given only where an element's atoms differ by 0.05 e or more.", "A Bader charge is not an oxidation state: in a salt it's usually smaller, and in an alloy it also counts how the atoms share the space.", "Our own script averages the atoms' charges, and gives any maximum of the density on a bond between two like atoms of a non-metal or metalloid to those atoms.", "Electrons between the atoms, as in an electride, count as an atom's unless the density has a maximum there.", "The values leave out spin–orbit coupling.", "The remaining notes are on the crystal's structure and ground state.", "A partly filled 5f shell has several states in r²SCAN, and a calculation can end in one that is up to 0.1 eV per atom above the lowest, with another gap and another ranking of the magnetic orders. In our tests, r²SCAN's volumes for metals with moments on uranium, plutonium or americium ran from 6% too small to 15% too large.", "The ground state's moments on neptunium are the spins alone, without the orbital moments that spin–orbit coupling brings. The real moments on neptunium, and their order, may be quite different, and in many such metals they vanish.", "DFT can miss strong correlation in the 5f bands of neptunium, so the real states at the Fermi level may be quite different.", "r²SCAN can give a metal moments that are too large, or that the real one lacks, and can choose the wrong order."], "values": {"mean_charges_e": {"Rb": 0.81, "Pt": -0.21, "Np": 1.88, "S": -1.09}, "charges_of_unlike_sites_e": {"S1": -1.32, "S2": -0.83, "S3": -1.1}, "mean_basin_volumes_Å3": {"Rb": 25.6, "Pt": 22.1, "Np": 20.5, "S": 27.0}}, "structure": {"cell": {"a": 4.073, "b": 13.925, "c": 13.882}, "sites": [["Rb", "4c", 0, 0.1088, 0.25], ["Pt", "4c", 0, 0.8427, 0.25], ["Np", "8f", 0, 0.3657, 0.0647], ["S", "4a", 0, 0, 0], ["S", "4c", 0, 0.4293, 0.25], ["S", "8f", 0, 0.2629, 0.6059]], "relaxed_in": "r²SCAN", "starting_structure": "a calculated one from the Alexandria database"}, "ground_state": {"method": "r²SCAN", "program": "our DFT code", "energy_above_hull_meV_per_atom": 67, "magnetic_order": "ferromagnetic"}, "run_times": {"this_property": ["Our DFT code, r²SCAN single point with Bader charges (16 atoms, 240 k-points, spin-polarised): 91 s on 16 vCPUs (AMD EPYC)."]}}